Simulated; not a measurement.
{"formula": "Cr3Rh2Ir3", "space_group": "Immm", "property": "Mössbauer parameters", "of": {"nucleus": "193Ir"}, "method": {"name": "r²SCAN", "program": "dft", "known_error": "These runs use the DFT code's usual PAW data, as the ground state did."}, "notes": ["The hyperfine field rests on the calculated magnetic order, leaves out its orbital and dipolar parts, which can be as large, and isn't given as a value. It has hardly been tested at this nucleus, and may be several times off.", "Spin–orbit coupling is left out, which can move the gradients at and beside Ir. In our tests it moved some heavy elements' by next to nothing, and Bi's in Bi₂Se₃ by over half.", "The gradients are those of the magnetic state, whose order, uneven filling of the orbitals or slight distortion can give a site a gradient or an asymmetry that the structure's symmetry forbids.", "Where the asymmetry is near 1, the signs and Vzz's axis say little.", "The remaining notes are on the crystal's structure and ground state.", "r²SCAN puts the magnetic metals Cr, Fe and Co too low in energy beside many of their compounds, so one that has been made can seem unstable, most of all where that element is among its competing phases.", "r²SCAN can give a metal moments that are too large, or that the real one lacks, and can choose the wrong order.", "r²SCAN's large moments on Cr made several metals' volumes over 5% too large in our tests."], "caution": "The crystal's structure or ground state is in some doubt; see the notes after the results.", "structure": {"cell": {"a": 3.748, "b": 3.8, "c": 15.337}, "sites": [["Cr", "2a", 0, 0, 0], ["Cr", "4j", 0.5, 0, 0.3775], ["Rh", "4i", 0, 0, 0.2514], ["Ir", "2c", 0.5, 0.5, 0], ["Ir", "4j", 0.5, 0, 0.1264]], "relaxed_in": "r²SCAN", "starting_structure": "a calculated one from the Alexandria database"}, "values": {"sites": {"Ir1": {"isomer_shift_mm_per_s": 1.07, "quadrupole_splitting_mm_per_s": 0.91, "Vzz_1e21_V_per_m2": 5.11, "asymmetry": 0.99, "contact_hyperfine_field_T": null}, "Ir2": {"isomer_shift_mm_per_s": 1.04, "quadrupole_splitting_mm_per_s": 0.77, "Vzz_1e21_V_per_m2": 4.71, "asymmetry": 0.59, "Vzz_axis": "along a", "contact_hyperfine_field_T": null}}, "mean_isomer_shift_mm_per_s": 1.05}, "ground_state": {"method": "r²SCAN", "program": "dft", "energy_above_hull_meV_per_atom": 16, "magnetic_order": "ferrimagnetic", "kind_of_order_is_decided_in_this_method": false}, "notes_on_the_results": {"notes": ["The parameters are for atoms at rest. Velocities are for the γ ray of 73 keV. The splitting has the sign of eQVzz, for the ground level's tabulated quadrupole moment Q of +751 mb (Stone, IAEA, INDC(NDS)-0833, 2021). A site's number counts its element's sites in the structure's order.", "At Ir1 the asymmetry is so near 1 that the quadrupole splitting and Vzz have no sign.", "At Ir1 the calculation gives a contact hyperfine field of −1.9 T, counted as positive along the crystal's net spin moment.", "At Ir2 the calculation gives a contact hyperfine field of −20.3 T, counted as positive along the crystal's net spin moment.", "By Löwdin's projections in the DFT code, Ir1's d orbitals hold 7.92 electrons, and dxy + dx²−y² − (dxz + dyz)/2 − dz² is −0.08, with z along the axis of Vzz; Ir2's d orbitals hold 7.92 electrons, and dxy + dx²−y² − (dxz + dyz)/2 − dz² is −0.07, with z along the axis of Vzz. These counts move charge from anions to cations, so they compare only between sites with like neighbours, and to about 0.03 electron. A positive imbalance makes Vzz more positive, but uneven p orbitals, which aren't counted, often outweigh it.", "The isomer shift is against Ir metal, from the density at the nucleus by a straight line that is fitted to the measured shifts of 7 sites. So few sites make the known error itself unsure, and five of them are complex ions, which we calculated in salts of our own choice.", "The remaining notes are on the crystal's structure and ground state.", "The magnetic order is undecided, since the lowest states are too close to rank with confidence."]}, "run_times": {"this_property": ["r²SCAN single point with electric field gradients (8 atoms, 3,888 k-points, spin-polarised): 95 s on 16 vCPUs (Intel Xeon).", "r²SCAN single point with electric field gradients on a coarser k-mesh as a check (8 atoms, 1,728 k-points, spin-polarised): 40 s on 16 vCPUs (Intel Xeon).", "r²SCAN single point (8 atoms, 800 k-points, spin-polarised): 43 s on 16 vCPUs (AMD EPYC).", "Together these used 47 vCPU-minutes."]}}